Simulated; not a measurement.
{"molecule": "InMe(SH)", "what": "The cross section and rate for the ionisation of methyl(sulfanyl)indium by electrons, with its polarisability, in the gas", "formula": "CH4InS", "ligands": {"Me": "methyl", "SH": "sulfanyl"}, "about": "Each species is calculated as one molecule in vacuum, in its lowest form found. Molecules are chosen to fill series, and some have never been made.", "series": ["The ions of MMe(SH), in the gas", "The ions of InMeX, in the gas", "The ions of InMeₙ(SH), in the gas", "The ions of InMe₂₋ₙ(SH)ₙ, in the gas"], "method": {"structure": "The lowest form found of the neutral, a doublet, from starts that the learned potential OrbMol-v2 proposed. It was relaxed in ωB97X-D3(BJ), in PySCF.", "cross_section": "The binary-encounter-Bethe (BEB) model of Kim and Rudd (Phys. Rev. A 50, 3954), a formula with no fitted constant, on the binding and kinetic energies of Hartree–Fock orbitals from PySCF 2.15.1. Those are in def2-TZVP. The level with the largest share (98%) of the orbital that ωB97X-D3(BJ)'s ion lacks is moved to ωB97M-V's vertical ionisation energy, as is any that lies above that, and the others keep Hartree–Fock's energies, which are often too deep. The rates depend strongly on those levels, so they're rougher than the peak. It's the total over all the ions that a collision gives, but leaves out excitation followed by autoionisation. Orbitals of like energies are listed together. Atoms beyond Ne have that basis uncontracted, and SBKJC core potentials, after Huo and Kim (Chem. Phys. Lett. 319, 576). Ionisation from those cores is left out.", "on_G₀W₀'s_levels": "The same sum, on ωB97X-D3(BJ)'s orbitals in that basis, with their binding energies from PySCF's G₀W₀ (density-fitted, by analytic continuation), and with no level moved. Each estimates a band of the photoelectron spectrum, without spin–orbit coupling, though beyond about 20 eV a real band often breaks up into satellites. Levels that DFT puts deeper than 40 eV only keep DFT's energies, and are marked so. A level's make-up is Löwdin's, in the free atoms' orbitals. Each spin has levels of its own, which only roughly stand for the ion's multiplets.", "dipole_and_polarisability": "ωB97M-V without its VV10 term, in PySCF, with all electrons in x2c-TZVPPall and diffuse functions. The polarisability is the electronic part alone, from the dipole in small static fields."}, "checks_against_measurements": ["On 13 measured peak cross sections of main-group molecules (etchants, CO2 and halides of Si, Ga, Ge and Sn), BEB on Hartree–Fock's levels is off by a mean of 1.54 Å² (20.6%), and it misses the limits that were set beforehand (20% in values, 50% in their differences, and 85% of those with the right sign). Its mean signed error is -9.8%, and its largest is 3.71 Å². Its differences between related molecules are 38% off, and 10 of the 11 that are clearly not zero have the right sign. On those 13, BEB on G₀W₀'s levels is off by 22.7%, and misses the limits too. On 7 more (alcohols, oxides of nitrogen and C2H2), which are too few to judge, the two are off by 12.5% and 20.6%, or 16.1% and 19.5% with a rough value for SiMe4.", "The rates, and the cross sections away from the peak, aren't checked.", "On 240 measured photoelectron bands up to 20 eV, of 50 small closed-shell molecules with no metal (matched in order), G₀W₀ is off by a mean of 0.24 eV (1.6%) and at most 1.0 eV, which passes the limit of 3% that was set beforehand. On 58 measured first bands of closed shells, many with heavy atoms, G₀W₀ is off by a mean of 0.15 eV (1.3%) and at most 0.5 eV, which passes the limit of 3% that was set beforehand. Radicals' aren't checked.", "On 16 measured polarisabilities (of hydrides, halides, three metallocenes and OsO4), ωB97M-V is off by a mean of 0.31 Å³ (3.6%), which passes the limit of 6% that was set beforehand, as do its trends. It had no case like this one, so this counts as unchecked."], "vertical_ionisation_energy_eV": {"ωB97M-V": 7.48, "PBE0-D3(BJ)": 7.47, "r²SCAN-D4": 7.51, "B2GP-PLYP-D3(BJ)": 7.43, "CCSD(T)": 7.44}, "Hartree–Fock_orbitals_[binding_eV,kinetic_eV,electrons]": [[7.9, 20.0, 1, "moved to the ionisation energy"], [9.8, 17.5, 2], [9.8, 24.6, 1], [10.8, 25.8, 1], [12.3, 20.3, 1], [13.3, 19.9, 1], [14.3, 19.9, 1], [14.6, 20.3, 1], [15.2, 25.5, 4], [24.6, 34.8, 1], [24.9, 25.0, 1], [25.1, 31.7, 2], [28.1, 118.9, 10], [97.5, 89.6, 6], [144.8, 59.7, 2], [305.2, 435.9, 2]], "BEB_cross_section_Å²": {"8 eV": 0.0903, "10 eV": 0.495, "12 eV": 1.42, "15 eV": 2.93, "20 eV": 5.61, "30 eV": 8.75, "50 eV": 11.2, "70 eV": 11.4, "100 eV": 10.9, "200 eV": 8.5, "500 eV": 5.01, "1000 eV": 3.06}, "its_peak": {"eV": 66, "Å²": 11.5}, "BEB_rate_coefficient_for_Maxwellian_electrons_m³_per_s": {"kT = 2 eV": {"value": 7.5e-16, "with_the_methods'_highest_and_lowest_ionisation_energies": [7.4e-16, 7.6e-16]}, "kT = 3 eV": {"value": 4.4e-15, "with_the_methods'_highest_and_lowest_ionisation_energies": [4.4e-15, 4.5e-15]}, "kT = 5 eV": {"value": 2.2e-14, "with_the_methods'_highest_and_lowest_ionisation_energies": [2.2e-14, 2.2e-14]}, "kT = 10 eV": {"value": 9.5e-14, "with_the_methods'_highest_and_lowest_ionisation_energies": [9.5e-14, 9.5e-14]}}, "on_G₀W₀'s_levels": {"G₀W₀_levels_[binding_eV,kinetic_eV,electrons,make-up]": [[7.6, 22.3, 1, "31% In 5p, 29% In 5s"], [9.4, 17.9, 2, "93% S 3p"], [9.6, 25.3, 1, "48% S 3p, 34% C 2p"], [10.2, 26.6, 1, "47% S 3p, 37% C 2p"], [12.0, 20.8, 1, "38% S 3p, 25% In 5s"], [12.6, 20.0, 1, "42% S 3p"], [13.7, 22.2, 1, "34% S 3p, 27% H 1s"], [13.9, 23.6, 1, "34% C 2p, 26% H 1s"], [14.2, 23.3, 1, "38% C 2p, 28% H 1s"], [14.2, 25.7, 3, "53% C 2p, 36% H 1s"], [21.6, 33.3, 2, "50% S 3s"], [21.8, 43.9, 2, "39% C 2s, 33% H 1s"], [24.5, 102.0, 2, "84% In 4d"], [24.5, 117.5, 8, "96% In 4d"], [85.2, 89.9, 6, "100% In 4p", "DFT's"], [128.3, 60.5, 2, "99% In 4s", "DFT's"], [279.4, 435.5, 2, "99% C 1s", "DFT's"]], "BEB_cross_section_Å²": {"8 eV": 0.0631, "10 eV": 0.538, "12 eV": 1.54, "15 eV": 3.29, "20 eV": 6.13, "30 eV": 9.66, "50 eV": 12.2, "70 eV": 12.5, "100 eV": 11.9, "200 eV": 9.27, "500 eV": 5.46, "1000 eV": 3.33}, "its_peak": {"eV": 65, "Å²": 12.5}, "BEB_rate_coefficient_for_Maxwellian_electrons_m³_per_s": {"kT = 2 eV": 7.9e-16, "kT = 3 eV": 4.8e-15, "kT = 5 eV": 2.4e-14, "kT = 10 eV": 1e-13}, "agreement": "Its first level, at 7.59 eV, is 2% above ωB97M-V's vertical ionisation energy. Its peak is 9% above that on Hartree–Fock's levels, and its rate at kT = 3 eV is 8% above theirs."}, "in_ωB97M-V": {"dipole_moment_D": 2.1, "mean_polarisability_Å³": 12.6}, "atoms_in_ωB97X-D3(BJ)_Å": "In 0.000 0.000 0.000; C 0.913 1.158 -1.606; H 1.576 1.898 -1.153; H 1.501 0.475 -2.222; H 0.162 1.653 -2.218; S 1.567 -1.002 1.533; H 0.632 -1.580 2.297", "run_times": ["ωB97X-D3(BJ) relaxations of a neutral species, with its vibrations, and its single points in four functionals and with spin–orbit coupling, and its ions at that structure, its Hartree–Fock orbitals and its dipole in small fields, in PySCF (7 atoms): 788 s on 4 vCPUs (AMD EPYC).", "ωB97X-D3(BJ) single points of a neutral and its cation, with the neutral's Hartree–Fock orbitals and G0W0 levels, in PySCF (7 atoms): 63 s on 4 vCPUs (AMD EPYC)."]}